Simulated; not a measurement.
{"formula": "Na6SnO5", "space_group": "I4mm", "property": "spin–orbit splittings at the band edges", "method": {"name": "r²SCAN with spin–orbit coupling", "program": "dft", "known_error": "In our tests on 11 semiconductors with no atom heavier than tellurium, r²SCAN's split-off energies were typically 5% under the measured ones (in Carrier and Wei, arXiv:cond-mat/0403409), while its gaps are usually too narrow, and its spin splittings have had only one test against measurement (Sakano et al., arXiv:1205.3005)."}, "notes": ["The bands, and so the gap, were made self-consistent with spin–orbit coupling, with no atom moved.", "The remaining notes are on the crystal's structure and ground state.", "The gap of an oxide of Zn, Cd, In or tetravalent Sn in r²SCAN is often half the real one."], "structure": {"cell": {"a": 7.58, "c": 5.452}, "sites": [["Na", "4b", 0, 0.5, 0], ["Na", "8c", 0.1988, 0.1988, 0.1088], ["Sn", "2a", 0, 0, 0.6665], ["O", "2a", 0, 0, 0.2992], ["O", "8d", 0.2648, 0, 0.7621]], "relaxed_in": "r²SCAN", "starting_structure": "a calculated one, made by putting other elements into a structure from the Materials Project or the Crystallography Open Database and relaxing it with the learned potential PET-OMat"}, "values": {"r²SCAN_gap_without_the_coupling_eV": 2.45, "r²SCAN_gap_with_the_coupling_eV": 2.46, "valence_top_at": "Γ", "conduction_bottom_at": "Γ", "valence_spin_splitting_meV": 0, "valence_spin_splitting_coefficient_α_eV_Å": "under 0.05", "conduction_spin_splitting_meV": 0, "conduction_spin_splitting_coefficient_α_eV_Å": "under 0.05"}, "ground_state": {"method": "r²SCAN", "program": "dft", "energy_above_hull_meV_per_atom": 10, "magnetic_order": "none"}, "notes_on_the_results": {"notes": ["Without the coupling, neither edge is a threefold level that lies clear of the other bands, so no split-off energy is given.", "Spins at the valence edge: the band's two branches lie within 1 meV of each other. Near Γ they have no splitting that is linear in k, or one with a coefficient under 0.05 eV Å.", "Spins at the conduction edge: the band's two branches lie within 1 meV of each other. Near Γ they have no splitting that is linear in k, or one with a coefficient under 0.05 eV Å. The fit gives about 0.010, which is too small to be resolved here."]}, "run_times": {"this_property": ["r²SCAN+SOC single point with band energies (12 atoms, 81 k-points, with a search for the band edges over many further k-points): 22 s on 16 vCPUs (Intel Xeon)."]}}